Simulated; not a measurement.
{"formula": "NiPd3Cu6", "space_group": "P2_1/m", "property": "orbital make-up of the electronic states", "method": {"name": "r²SCAN, with Löwdin's projections of the states", "program": "our DFT code", "known_error": "In our tests on 61 crystals, our DFT code and VASP agreed within 0.05 eV on a centre and 1 point on a share nine times in ten, but another choice of orbitals often changes a share by 10 to 60% of itself, and typically moves a centre by 0.1 eV, or by 0.3 for an early metal's d and 0.7 for a metal's p."}, "notes": ["Our DFT code projects the states on free atoms' orbitals, made orthogonal by Löwdin's method, and our own script averages over energy, so counts and shares are approximate.", "A shell's centre is the mean energy of the middle 80% of its filled states, over all its element's atoms, and its marks are the means around their 10% and 90% points. Its count includes its share of the bonds, so a formally empty shell has one too.", "Energies are from the Fermi level, and states are counted down to −12 eV. A shell may have gaps between its marks, so its centre is a mean and needn't be a level. Weight in a distant band can pull a mark far out, and the centre too.", "Densities of states are of both spins, and are converged to about 5%, except beside narrow peaks and in dips. Those at the Fermi level are averaged over about 0.1 eV, so beside a steep edge they take in its tail.", "The rest of the states lies in shells that aren't named, such as most elements' outer s, or in no orbital, as between the atoms. Most metals' empty p shells aren't projected on, so their neighbours' counts and shares take in part of that weight."], "structure": {"cell": {"a": 7.06, "b": 4.158, "c": 8.9, "beta": 107.88}, "sites": [["Ni", "2e", 0.0408, 0.25, 0.4189], ["Pd", "2e", 0.236, 0.25, 0.0046], ["Pd", "2e", 0.4452, 0.25, 0.6057], ["Pd", "2e", 0.6485, 0.25, 0.2182], ["Cu", "2e", 0.1245, 0.25, 0.7026], ["Cu", "2e", 0.3223, 0.25, 0.3069], ["Cu", "2e", 0.5469, 0.25, 0.9122], ["Cu", "2e", 0.7635, 0.25, 0.5273], ["Cu", "2e", 0.8442, 0.25, 0.8226], ["Cu", "2e", 0.956, 0.25, 0.1299]], "relaxed_in": "r²SCAN", "starting_structure": "a calculated one from the Alexandria database"}, "values": {"filled_shells": {"Ni 3d": {"electrons_per_atom": 9.0, "centre_eV": -1.21, "lower_mark_eV": -3.4, "upper_mark_eV": -0.3}, "Pd 4d": {"electrons_per_atom": 9.5, "centre_eV": -2.78, "lower_mark_eV": -4.8, "upper_mark_eV": -0.8}, "Cu 3d": {"electrons_per_atom": 9.8, "centre_eV": -2.45, "lower_mark_eV": -4.1, "upper_mark_eV": -1.0}}, "states_at_the_fermi_level_per_eV_per_atom": 0.3, "mean_states_per_eV_per_atom_in_ranges_from_the_fermi_level": {"−1.5 to 0 eV": 1.85, "−0.3 to 0 eV": 0.59, "0 to 0.3 eV": 0.29, "0 to 1.5 eV": 0.29}, "shares_at_the_fermi_level_percent": {"Ni 3d": 26, "Cu 3d": 24, "Pd 4d": 17, "the rest": 33}, "states_at_the_fermi_level_per_eV_per_atom_of_its_element": {"Ni 3d": 0.79, "Pd 4d": 0.17, "Cu 3d": 0.12}}, "ground_state": {"method": "r²SCAN", "program": "our DFT code", "energy_above_hull_meV_per_atom": 39, "magnetic_order": "none"}, "notes_on_the_results": {"notes": ["Within 1.5 eV of the Fermi level the density of states, per eV and atom and averaged over about 0.1 eV, is highest (2.80) at the lower end of that range. Within 1.5 eV of the Fermi level it is lowest (0.23) at +0.40 eV."]}, "run_times": {"this_property": ["Our DFT code, r²SCAN single point with density of states (20 atoms, 270 k-points, 1,280-point k-mesh for the density of states): 4.8 min on 16 vCPUs (Intel Xeon)."]}}